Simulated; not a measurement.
{"formula": "Sb2(SO4)3", "space_group": "P2_1/c", "property": "point defect", "of": {"defect": "Te on Sb's site", "site": ["Sb", "4e", 0.3487, 0.0552, 0.7793]}, "method": {"name": "r²SCAN supercell at one k-point, searched from several starting structures in PBEsol, corrected for its size, and set against HSE06's band edges", "program": "VASP 6.6.1, with our DFT code for the band edges and the permittivity, and pydefect 0.10.1 for the correction"}, "notes": ["The band edges are HSE06's, by our DFT code, 5.6 eV apart. Aligned by the mean electrostatic potential, HSE06's valence-band top lies 0.58 eV below r²SCAN's, and its conduction-band bottom 0.33 eV above r²SCAN's, whose gap is 4.67 eV with the supercell's settings. These values leave out spin–orbit coupling, which narrows the ground state's gap by 0.11 eV. Unless it is said below, a deep level stays put while those edges move, so its depth changes by that edge's shift.", "Only the nearest neighbours are listed, so longer bonds may be left out.", "The remaining notes are on the crystal's structure and ground state.", "The gap in r²SCAN is typically 20 to 30% too narrow, by our tests.", "With spin–orbit coupling a gap in r²SCAN is usually too narrow, so it needn't be nearer the real one than the gap without."], "caution": "Some of these results are doubtful; see the notes after them.", "values": {"stable_charges": null, "transition_levels": null, "formation_energy_with_fermi_level_at_valence_band_top_eV": null, "formation_energy_with_fermi_level_in_mid_gap_eV": null}, "structure": {"cell": {"a": 13.169, "b": 4.822, "c": 17.804, "beta": 126.43}, "sites": [["Sb", "4e", 0.1223, 0.1969, 0.4429], ["Sb", "4e", 0.3487, 0.0552, 0.7793], ["S", "4e", 0.1625, 0.6297, 0.6091], ["S", "4e", 0.1779, 0.6759, 0.3306], ["S", "4e", 0.4419, 0.0574, 0.6123], ["O", "4e", 0.0524, 0.5058, 0.5981], ["O", "4e", 0.0948, 0.5537, 0.2387], ["O", "4e", 0.1551, 0.5606, 0.3989], ["O", "4e", 0.1361, 0.5912, 0.0705], ["O", "4e", 0.1702, 0.5248, 0.8338], ["O", "4e", 0.2072, 0.057, 0.0666], ["O", "4e", 0.2712, 0.641, 0.7112], ["O", "4e", 0.3128, 0.5882, 0.3714], ["O", "4e", 0.3184, 0.0663, 0.5193], ["O", "4e", 0.4339, 0.5474, 0.1851], ["O", "4e", 0.4701, 0.1115, 0.3938], ["O", "4e", 0.4849, 0.1422, 0.1313]], "relaxed_in": "r²SCAN", "starting_structure": "a calculated one from the Open Quantum Materials Database"}, "ground_state": {"method": "r²SCAN", "program": "our DFT code", "energy_above_hull_meV_per_atom": 0, "magnetic_order": "none"}, "notes_on_the_results": {"notes": ["Charges from +1 to −3 were calculated, in a supercell of 136 atoms whose images lie 9.6 Å apart. There, at one mean-value k-point, away from Γ, VASP relaxed 20 defect structures with PBEsol, and then, with r²SCAN, the best at each charge that the defect held. A relaxation stops, often at its first step in the second functional, once it is predicted to gain under 4 meV more in the first or 8 meV in the second, and that gain is counted. One that runs out of steps may have up to 50 meV left. The size correction (after Kumagai and Oba) uses a static permittivity of 17 to 26 by axis. Of two sites it is on the one that is lowest at a charge of +1, by 0.12 eV in PBEsol. Its other charges were started only there, and on another site its levels may differ.", "The defect's levels aren't settled, since at a charge of −3 a run didn't finish or didn't settle.", "The study goes on without counting those runs of the defect, so none of the numbers below is settled. As the Fermi level rises through the gap, the defect's charge goes from +1 to −1, then −3. (+1/−1) lies 3.12 eV above the valence-band top and 2.46 eV below the conduction-band bottom. It takes more than one electron at once, but there the charge 0 lies 0.06 eV higher, so near that a negative U isn't shown. (−1/−3) lies 3.64 eV above the valence-band top and 1.94 eV below the conduction-band bottom. It takes more than one electron at once (negative U), and there the charge −2 lies 0.31 eV higher. A missing state could only deepen the donor level.", "At a charge of +1, it has 4 O at 1.92 to 2.23 Å, where Sb had 4 O at 2.02 to 2.33 Å. At a charge of −1, it has 3 O at 2.04 to 2.34 Å, where Sb had 4 O at 2.02 to 2.33 Å (of which 2 O are now 2.81 to 2.98 Å away), and lies 0.7 Å off the site. At a charge of −3, it has 2 O at 1.92 to 2.33 Å, where Sb had 4 O at 2.02 to 2.33 Å (of which 3 O are now 2.92 to 3.39 Å away), and lies 1.3 Å off the site, and one O atom has moved 1.0 Å off its site.", "Formation energy, not settled: 0.83 eV with the Fermi level in mid-gap (−1.96 eV at the valence-band top and −5.19 eV at the conduction-band bottom), under the conditions of growth that favour the defect most, with chemical potentials, counted from the elements at 0 K, of −0.67 eV for Te and −2.41 eV for Sb, in equilibrium with solid SO₂ from the Materials Project and solid TeSO₅ from the Materials Project. Where the energy is below zero, the defect would form until it had moved the Fermi level.", "At a charge of −1 the defect can capture a hole from the valence-band top, which frees 3.06 eV. Its luminescence isn't settled, since its levels aren't, so these numbers are only for information. The atoms then move, by 14.1 amu^½ Å in mass-weighted distance, and give 1.40 eV to phonons, so the emission peaks at 1.66 eV. Of that relaxation, 0.40 eV is the correction for the cell's size, mostly for the ions' polarisation beyond it. The motion and its forces are only those within the cell. By the forces that set off that motion, the phonons' mean energy is 61 meV, and so the Huang–Rhys factor is 23. That makes the band 0.69 eV wide at half its height in the cold, and 0.76 eV at 300 K. The two states' parabolas cross 0.49 eV up, which is the classical barrier to capture without light. Any error in HSE06's gap passes into these energies. This capture is at the level (0/−1), 3.06 eV above the valence-band top and 2.52 eV below the conduction-band bottom. That isn't among the levels above, since the state at a charge of 0 misses being stable by 0.06 eV where it comes nearest. In that state, with one unpaired electron and 69% of the atoms' spin on one Te, it has 3 O at 1.99 to 2.27 Å, where Sb had 4 O at 2.02 to 2.33 Å (of which 1 O is now 2.47 Å away).", "At a charge of −3 at least one starting structure didn't settle, or rearranged the whole cell, and is left out.", "The remaining notes are on the crystal's structure and ground state.", "The ground state's band edges weren't searched for again with spin–orbit coupling, so its gap with that may be too wide."], "on_the_method": {"known_error": "Twenty donors' levels were 0.15 eV from measured ones on average, but the seven deeper than 0.1 eV were 0.4 off and the worst 1.4; formation energies were 0.5 eV off for Schottky and Frenkel pairs, nearly all in halides, and a like calculation of neutral oxygen vacancies was 0.8 eV off."}}, "run_times": {"this_property": ["Our DFT code, r²SCAN single point (68 atoms, 12 k-points): 13 s on 16 vCPUs (AMD EPYC).", "Our DFT code, HSE06 single point with band energies (68 atoms, 8 k-points, bands at 1 k-point): 5.2 min on 32 vCPUs (AMD EPYC).", "Our DFT code, r²SCAN single point with band energies (68 atoms, 30 k-points, bands at 4 k-points): 21 s on 16 vCPUs (AMD EPYC).", "Our DFT code, r²SCAN DFPT Γ-point phonons, permittivity and Born charges with their ground state (68 atoms, 12 k-points, further k-points of its own for the field's response): 7.2 min on 16 vCPUs (AMD EPYC).", "pydefect, finite-size charge corrections, 21 runs: 2 to 3 s each on 4 vCPUs, summing to 52 s.", "Its runs, timed or not, include those on the perfect crystal, and any on an element, but not those behind its hull of competing phases."]}}